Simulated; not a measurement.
{"formula": "LiCd4As3", "space_group": "R-3m", "property": "relaxed structure and formation energy", "method": {"name": "r²SCAN", "program": "dft", "known_error": "On compounds other than oxides and halides in our tests, it missed measured formation enthalpies by 0.06 eV per atom and volumes by 1.6% on average. Its competing phases and elements may have used any of our builds. Put on one zero, their energies agreed within 0.13 meV per atom in nine of ten, but about one magnetic run in fifty ended in another state."}, "notes": ["A learned potential took the relaxation's first steps, and DFT finished it. No distortion of lower symmetry was looked for, except any that an order of spins or orbitals brings, so the crystal may be unstable against one.", "The hull is built from a list of measured and predicted phases of these elements, in the same method. Most of those were relaxed by a learned potential and then loosely by DFT, which in a few left the potential's cell as it was.", "A label such as Cd1 counts that element's sites, in the structure's order.", "The formation energy is relative to bcc Li, hcp Cd and black As (not its usual form).", "Our list of phases has no other structure of this formula, so none was compared."], "caution": "Some of these results are doubtful; see the notes after them.", "structure": {"cell": {"a": 4.45, "c": 32.728}, "sites": [["Li", "3a", 0, 0, 0], ["Cd", "6c", 0, 0, 0.2026], ["Cd", "6c", 0, 0, 0.4002], ["As", "3b", 0, 0, 0.5], ["As", "6c", 0, 0, 0.2846]], "relaxed_in": "r²SCAN", "before_relaxation": {"source": "a guess, made by putting other elements into another crystal's structure, and relaxing or resizing it with learned potentials", "space_group": "R-3m", "cell": {"a": 4.457, "c": 32.469}, "sites": [["Li", "3a", 0, 0, 0], ["Cd", "6c", 0, 0, 0.202], ["Cd", "6c", 0, 0, 0.3992], ["As", "3b", 0, 0, 0.5], ["As", "6c", 0, 0, 0.2846]]}}, "values": {"formation_energy_eV_per_atom": -0.287, "energy_above_hull_meV_per_atom": 48, "cohesive_energy_eV_per_atom": 2.1, "band_gap_eV": 0.0, "states_at_fermi_level_per_eV_per_atom": 0.003, "unenhanced_sommerfeld_coefficient_mJ_per_K2_per_mol_of_atoms": 0.007, "density_g_per_cm3": 6.05, "volume_Å3_per_atom": 23.39, "magnetic_order": "none", "dimensions_of_bonding": 3, "is_polar": false, "nearest_neighbours_Å": {"Cd–As": 2.64, "Li–As": 3.02}, "neighbours": {"Li": "6 As at 3.02 Å and 6 Cd at 3.38 Å [LiAs₆ octahedron, angles 85 to 95°]", "Cd1": "4 As (1 at 2.68 and 3 at 2.83 Å) and 6 Cd (3 at 3.31 and 3 at 3.48 Å) [CdAs₄ tetrahedron, angles 104 to 115°]", "Cd2": "4 As (3 at 2.64 and 1 at 3.26 Å), 3 Cd at 3.31 Å and 3 Li at 3.38 Å [CdAs₄ tetrahedron, uneven bonds, angles 103 to 115°; 1 more As at 3.78 Å]", "As1": "8 Cd (6 at 2.83 and 2 at 3.26 Å)", "As2": "4 Cd (3 at 2.64 and 1 at 2.68 Å) and 3 Li at 3.02 Å"}, "lowest_mixture_of_other_formulas": [{"formula": "Cd3As2", "space_group": "I4_1/acd", "share_of_atoms": 0.625, "formation_energy_eV_per_atom": -0.182, "structure_is_from": "the Materials Project"}, {"formula": "LiCdAs", "space_group": "F-43m", "share_of_atoms": 0.375, "formation_energy_eV_per_atom": -0.589, "structure_is_from": "the Materials Project"}], "energy_above_that_mixture_meV_per_atom": 48}, "notes_on_the_results": {"notes": ["The states at the Fermi level are averaged over about 0.1 eV. The mesh of k-points doesn't resolve so few, so they and the Sommerfeld coefficient are only rough.", "Through its 6 As, Li shares edges with 6 Li and 6 Cd, and corners with 12 Cd. Through its 4 As, Cd1 shares edges with 6 Cd, and corners with 3 Li and 12 Cd (Cd–As–Cd 104 to 180°). Through its 4 As, Cd2 shares edges with 3 Li and 3 Cd, and corners with 3 Li and 10 Cd (Cd–As–Cd 115 to 180°).", "The relaxed crystal is itself among the listed phases, one built by analogy with a form of NaCd₄As₃.", "No lower state came from starting with parallel spins.", "Any gap is under 0.05 eV, as the valence and conduction bands touch or nearly do. They are at most 0.01 eV apart.", "Its bands, in r²SCAN, touch or overlap only slightly, and that functional can close a real gap."]}, "run_times": {"relaxation_and_ground_state": ["The learned potential PET-MAD, first guess at the structure, which DFT may not use (8 atoms): 10 s on 4 vCPUs (AMD EPYC).", "r²SCAN single point, 4 runs (8 atoms): from 11 s (242 k-points, light settings) to 29 s (242 k-points, spin-polarised, light settings) on 4 vCPUs (Intel Xeon), summing to 73 s.", "r²SCAN relaxation, 2 runs (8 atoms): 9 s (578 k-points, 2 steps) and 15 s (338 k-points, 6 steps) on 16 vCPUs (Intel Xeon).", "r²SCAN single point with band energies, 2 runs (8 atoms, 338 k-points): 11 s (bands at 144 k-points) and 32 s (bands at 525 k-points) on 16 vCPUs (Intel Xeon).", "r²SCAN single point with band energies (8 atoms, 338 k-points, bands at 3 k-points): 23 s on 4 vCPUs (Intel Xeon).", "Together these used 25 vCPU-minutes."]}}